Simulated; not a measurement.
{"formula": "Sr2LuOsO6", "space_group": "P2_1/c", "property": "electric field gradients and quadrupole couplings", "method": {"name": "r²SCAN", "program": "dft", "known_error": "These runs use the DFT code's usual PAW data, as the ground state did."}, "notes": ["The gradients are for atoms at rest. Vzz is the tensor's principal value of largest size. A coupling is the size of eQVzz/h, for the isotope's tabulated quadrupole moment Q (Stone, IAEA, INDC(NDS)-0833, 2021). A site's number counts its element's sites in the structure's order.", "Spin–orbit coupling is left out, which can move the gradients at and beside Lu and Os. In our tests it moved some heavy elements' by next to nothing, and Bi's in Bi₂Se₃ by over half.", "We haven't compared a gradient at Os with measurement, so the known error doesn't cover it.", "The gradients are those of the magnetic state, whose order, uneven filling of the orbitals or slight distortion can give a site a gradient or an asymmetry that the structure's symmetry forbids. Where it makes a site's atoms differ, the largest is given. An NQR line leaves out the hyperfine field of that order, which would split it.", "The gradient at Os depends on how its open d shell is filled, which spin–orbit coupling, left out here, can change. In our tests on four salts of Fe with nearly degenerate d orbitals, the splittings were mostly 1.6 to 3 times too large.", "The remaining notes are on the crystal's structure and ground state.", "The magnetic orders were compared without spin–orbit coupling, which is strong on Os, and can change which is lowest.", "r²SCAN can choose the wrong magnetic order, or give one to a crystal that really has none."], "caution": "The crystal's structure or ground state is in some doubt; see the notes after the results.", "values": {"sites": {"Sr": {"Vzz_1e21_V_per_m2": -4.09, "asymmetry": 0.68, "isotope": "87Sr", "quadrupole_coupling_size_MHz": 30.2, "highest_NQR_line_MHz": 4.84}, "Lu": {"Vzz_1e21_V_per_m2": 1.8, "asymmetry": 0.5, "isotope": "175Lu", "quadrupole_coupling_size_MHz": 152, "highest_NQR_line_MHz": 31.7}, "Os": {"Vzz_1e21_V_per_m2": 0.95, "asymmetry": 0.77, "Vzz_axis": "at 34° to its shortest bond (to O)", "isotope": "189Os", "quadrupole_coupling_size_MHz": 19.7, "highest_NQR_line_MHz": 10.8}, "O1": {"Vzz_1e21_V_per_m2": 5.4, "asymmetry": 0.18, "isotope": "17O", "quadrupole_coupling_size_MHz": 3.34, "highest_NQR_line_MHz": 0.995}, "O2": {"Vzz_1e21_V_per_m2": 5.42, "asymmetry": 0.25, "isotope": "17O", "quadrupole_coupling_size_MHz": 3.35, "highest_NQR_line_MHz": 0.994}, "O3": {"Vzz_1e21_V_per_m2": 5.48, "asymmetry": 0.26, "isotope": "17O", "quadrupole_coupling_size_MHz": 3.39, "highest_NQR_line_MHz": 1.0}}}, "structure": {"cell": {"a": 5.745, "b": 5.763, "c": 9.934, "beta": 125.12}, "sites": [["Sr", "4e", 0.2564, 0.0285, 0.7507], ["Lu", "2a", 0, 0, 0], ["Os", "2d", 0.5, 0, 0.5], ["O", "4e", 0.1982, 0.0133, 0.2632], ["O", "4e", 0.2646, 0.7051, 0.0338], ["O", "4e", 0.3316, 0.2295, 0.0347]], "relaxed_in": "r²SCAN", "starting_structure": "a guess, made by putting other elements into another crystal's structure, and relaxing or resizing it with learned potentials"}, "ground_state": {"method": "r²SCAN", "program": "dft", "energy_above_hull_meV_per_atom": 0, "magnetic_order": "antiferromagnetic"}, "notes_on_the_results": {"notes": ["By Löwdin's projections in the DFT code, Os's d orbitals hold 5.70 electrons, and dxy + dx²−y² − (dxz + dyz)/2 − dz² is 0.00, with z along the axis of Vzz. These counts move charge from anions to cations, so they compare only between sites with like neighbours, and to about 0.03 electron. A positive imbalance makes Vzz more positive, but uneven p orbitals, which aren't counted, often outweigh it.", "The remaining notes are on the crystal's structure and ground state.", "Without a U, the gap in r²SCAN of a compound with moments on an open d shell can be several times too narrow."]}, "run_times": {"this_property": ["r²SCAN single point with electric field gradients (20 atoms, 150 k-points, spin-polarised): 1.9 min on 4 vCPUs (Intel Xeon).", "r²SCAN single point (20 atoms, 150 k-points, spin-polarised): 1.8 min on 16 vCPUs (Intel Xeon).", "Together these used 37 vCPU-minutes."]}}